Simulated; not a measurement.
{"formula": "In", "space_group": "R-3m", "property": "orbital make-up of the electronic states", "method": {"name": "r²SCAN, with Löwdin's projections of the states", "program": "our DFT code", "known_error": "In our tests on 61 crystals, our DFT code and VASP agreed within 0.05 eV on a centre and 1 point on a share nine times in ten, but another choice of orbitals often changes a share by 10 to 60% of itself, and typically moves a centre by 0.1 eV, or by 0.3 for an early metal's d and 0.7 for a metal's p."}, "notes": ["Our DFT code projects the states on free atoms' orbitals, made orthogonal by Löwdin's method, and our own script averages over energy, so counts and shares are approximate.", "A shell's centre is the mean energy of the middle 80% of its filled states, over all its element's atoms, and its marks are the means around their 10% and 90% points. Its count includes its share of the bonds, so a formally empty shell has one too.", "Energies are from the Fermi level, and states are counted down to −17 eV. A shell may have gaps between its marks, so its centre is a mean and needn't be a level. Weight in a distant band can pull a mark far out, and the centre too.", "Densities of states are of both spins, and are converged to about 5%, except beside narrow peaks and in dips. Those at the Fermi level are averaged over about 0.1 eV, so beside a steep edge they take in its tail.", "The rest of the states lies in shells that aren't named, such as most elements' outer s, or in no orbital, as between the atoms.", "These states are calculated without spin–orbit coupling, which would split In 5p."], "caution": "The crystal's structure or ground state is in some doubt; see the notes after the results.", "values": {"filled_shells": {"In 5s": {"electrons_per_atom": 1.3, "centre_eV": -4.45, "lower_mark_eV": -8.4, "upper_mark_eV": -1.0}, "In 5p": {"electrons_per_atom": 1.7, "centre_eV": -3.63, "lower_mark_eV": -7.9, "upper_mark_eV": -0.6}}, "states_at_the_fermi_level_per_eV_per_atom": 0.46, "mean_states_per_eV_per_atom_in_ranges_from_the_fermi_level": {"−1.5 to 0 eV": 0.45, "−0.3 to 0 eV": 0.44, "0 to 0.3 eV": 0.48, "0 to 1.5 eV": 0.47}, "shares_at_the_fermi_level_percent": {"In 5p": 69, "In 5s": 29, "the rest": 3}, "states_at_the_fermi_level_per_eV_per_atom_of_its_element": {"In 5s": 0.13, "In 5p": 0.32}}, "structure": {"cell": {"a": 3.329, "c": 24.692}, "sites": [["In", "3a", 0, 0, 0], ["In", "6c", 0, 0, 0.222]], "relaxed_in": "r²SCAN", "starting_structure": "a calculated one from the Alexandria database"}, "ground_state": {"method": "r²SCAN", "program": "our DFT code", "energy_above_hull_meV_per_atom": 9, "magnetic_order": "none"}, "notes_on_the_results": {"notes": ["Within 1.5 eV of the Fermi level the density of states, per eV and atom and averaged over about 0.1 eV, is highest (0.51) at +1.10 eV. Within 1.5 eV of the Fermi level it is lowest (0.41) at the lower end of that range.", "The remaining notes are on the crystal's structure and ground state.", "Another structure of this formula, a measured one (COD 2100456) in space group I4/mmm, lies 9 meV per atom below the crystal."]}, "run_times": {"this_property": ["Our DFT code, r²SCAN single point with density of states (3 atoms, 12×12×12 k-mesh, 23×23×23 k-mesh for the density of states): 13 s on 16 vCPUs (AMD EPYC)."]}}